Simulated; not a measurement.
{"formula": "Tl6MnTaS8", "space_group": "P-43m", "property": "magnetic ground state among collinear orders", "method": {"name": "r²SCAN+rVV10", "program": "dft", "known_error": "On insulators without a U in our tests, it told rightly whether a magnet has a net moment or is an antiferromagnet in 124 of 135, missed measured ordered moments by 0.4 μB on average, and gave an order to 9 of 22 that really have none. Its competing phases and elements may have used any of our builds. Put on one zero, their energies agreed within 0.13 meV per atom in nine of ten, but about one magnetic run in fifty ended in another state."}, "notes": ["The moments are spins alone, and a site's is that within a sphere whose radius is about 0.4 of its atom's shortest bond.", "A label such as S1 counts that element's sites, in the structure's order.", "The values with spin–orbit coupling rest on a further run, with no atom moved and the spins started along c. All the others leave it out.", "The ground state's two gaps alone don't show whether spin–orbit coupling has inverted the bands."], "caution": "Some of these results are doubtful; see the notes after them.", "values": {"magnetic_order": "ferromagnetic", "kind_of_order_is_decided_in_this_method": true, "net_moment_μB_per_formula_unit": 2.0, "magnetisation_T": 0.054, "site_moments_μB": {"Mn": 1.9, "S1": -0.03}, "with_spin_orbit": {"sizes_of_spin_moments_μB": {"Mn": 1.89}, "net_spin_moment_μB_per_formula_unit": 1.99}, "without_it_on_the_same_k_points": {"sizes_of_spin_moments_μB": {"Mn": 1.88}, "net_spin_moment_μB_per_formula_unit": 2.0}, "list_of_orders": [{"order": "parallel spins", "energy_meV_per_magnetic_atom": 0}, {"order": "spins opposed in all of the Mn–Mn pairs at 7.56 Å", "energy_meV_per_magnetic_atom": 0.4}, {"order": "spins opposed in 1/3 of the Mn–Mn pairs at 7.56 Å", "energy_meV_per_magnetic_atom": 1.1}, {"order": "spins opposed in 2/3 of the Mn–Mn pairs at 7.56 Å", "energy_meV_per_magnetic_atom": 1.2}]}, "structure": {"cell": {"a": 7.565}, "sites": [["Tl", "3c", 0, 0.5, 0.5], ["Tl", "3d", 0.5, 0, 0], ["Mn", "1a", 0, 0, 0], ["Ta", "1b", 0.5, 0.5, 0.5], ["S", "4e", 0.1612, 0.1612, 0.1612], ["S", "4e", 0.6736, 0.6736, 0.6736]], "relaxed_in": "r²SCAN+rVV10", "starting_structure": "a calculated one, made by putting other elements into a structure from the Materials Project or the Crystallography Open Database and relaxing it with the learned potential PET-OMat"}, "ground_state": {"method": "r²SCAN+rVV10", "program": "dft", "energy_above_hull_meV_per_atom": 46}, "notes_on_the_results": {"notes": ["By their coarse meshes of k-points, the list's energies can be several meV off.", "This is the lowest state found from eight collinear starts. The list's distances and energies, per Mn, are from rougher runs with fewer k-points, on the structure relaxed from parallel spins. With the two compared states relaxed and with the full k-points, the best other state lies 7.1 meV per Mn higher. The gap depends on the magnetic order: on the k-points of the final runs in r²SCAN+rVV10, an order with opposed spins at +7.1 meV per Mn has a gap about 0.9 eV wider than the given order's. The list leaves out the state without moments, which lies at +652.", "Calculated moments can open a gap as narrow as this crystal's in one that is really a metal, as r²SCAN's do in TaSe₂, though a real gap may also be wider."]}}